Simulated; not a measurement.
{"formula": "Sr2OIF", "space_group": "Cmme", "property": "Bader charges", "method": {"name": "r²SCAN+rVV10, with Bader's analysis of the density", "program": "our DFT code", "known_error": "In our tests on over 100 crystals, our DFT code's and VASP's mean charges of an element differed by 0.01 e in the median, and by about 0.3 e at most, in perchlorates, where our DFT code's match a calculation with all the electrons."}, "notes": ["A Bader charge is not an oxidation state: in a salt it's usually smaller, and in an alloy it also counts how the atoms share the space.", "Our own script averages the atoms' charges, and gives any maximum of the density on a bond between two like atoms of a non-metal or metalloid to those atoms.", "The values leave out spin–orbit coupling.", "The remaining notes are on the crystal's structure and ground state.", "The gap in r²SCAN+rVV10 is typically 20 to 30% too narrow, by our tests."], "structure": {"cell": {"a": 6.032, "b": 13.343, "c": 6.017}, "sites": [["Sr", "8m", 0, 0.0839, 0.2283], ["O", "4a", 0.25, 0, 0], ["I", "4g", 0, 0.25, 0.744], ["F", "4b", 0.25, 0, 0.5]], "relaxed_in": "r²SCAN+rVV10", "starting_structure": "a calculated one, made by putting other elements into a structure from the Materials Project or the Crystallography Open Database and relaxing it with the learned potential PET-OMat"}, "values": {"mean_charges_e": {"Sr": 1.58, "O": -1.47, "I": -0.82, "F": -0.87}, "mean_basin_volumes_Å3": {"Sr": 18.9, "O": 16.8, "I": 50.9, "F": 15.4}}, "ground_state": {"method": "r²SCAN+rVV10", "program": "our DFT code", "energy_above_hull_meV_per_atom": 13, "magnetic_order": "none"}, "run_times": {"this_property": ["Our DFT code, r²SCAN+rVV10 single point with Bader charges (10 atoms, 144 k-points): 28 s on 4 vCPUs (Intel Xeon)."]}}